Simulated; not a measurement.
{"formula": "ScAgAl", "space_group": "P-6m2", "property": "core-level binding energy in X-ray photoemission", "of": {"line": "Sc 2p3/2"}, "method": {"name": "HSE06 without the valence electrons' spin–orbit coupling, with a core electron lifted to the Fermi level on one atom in a supercell of 36 atoms, and the valence electrons relaxed (ΔSCF)", "program": "dft", "known_error": "In our tests without moments, this calculation in HSE06 missed 25 measured lines of B to Ti by 0.45 eV on average, mostly on the low side."}, "notes": ["The spins were started in the crystal's ferromagnetic order.", "The energies are the calculation's own, with no measured line to set their scale. In the supercell, the DFT code's search for a lower state of the electrons was off. Satellites, vibrations and surfaces are left out."], "caution": "The crystal's structure or ground state is in some doubt; see the notes after the results.", "values": {"binding_energy_from_the_fermi_level_eV": 398.02, "counted_from": "the Fermi level"}, "structure": {"cell": {"a": 4.52, "c": 3.183}, "sites": [["Sc", "1a", 0, 0, 0], ["Ag", "1d", "1/3", "2/3", 0.5], ["Al", "1f", "2/3", "1/3", 0.5]], "relaxed_in": "r²SCAN", "starting_structure": "a calculated one from the Alexandria database"}, "ground_state": {"method": "r²SCAN", "program": "dft", "energy_above_hull_meV_per_atom": 23, "magnetic_order": "ferromagnetic"}, "notes_on_the_results": {"notes": ["The same calculation in plain r²SCAN gives 400.55 eV. Part of that difference is the core's own, and alike in all of the element's crystals.", "The remaining notes are on the crystal's structure and ground state.", "Learned potentials relaxed some other structures of this formula and put them higher, and DFT didn't calculate them, so one may still be lower.", "DFT often gives a metal weak moments that the real one lacks, so this one's may not be real."]}, "run_times": {"this_property": ["HSE06 single point (3 atoms, 768 k-points, spin-polarised): 31 s on 16 vCPUs (AMD EPYC).", "HSE06 ΔSCF core-level binding energy from a ground state and a core-hole run (36 atoms, 4×4×4 k-mesh, spin-polarised): 56 min on 32 vCPUs (Intel Xeon).", "r²SCAN single point (3 atoms, 768 k-points, spin-polarised): 11 s on 4 vCPUs (AMD EPYC).", "r²SCAN ΔSCF core-level binding energy from a ground state and a core-hole run (36 atoms, 4×4×4 k-mesh, spin-polarised): 2.6 min on 16 vCPUs (AMD EPYC).", "Together these used 31 vCPU-hours."]}}